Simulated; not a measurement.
{"formula": "C4H6O7Sr", "space_group": "P2_1", "property": "effective masses", "method": {"name": "r²SCAN+rVV10 without spin–orbit coupling or phonons, as the bare bands' conductivity masses, averaged over each edge's carriers at 300 K", "program": "The DFT code and BoltzTraP2 26.3.1"}, "notes": ["A carrier's mass is the harmonic mean over directions.", "The distance to the next band is the least at one k-point, among the states within 0.1 eV of the edge.", "Values are capped at 50 mₑ. A heavier mass is only rough, and the interpolation's noise can make it far too light.", "Coordinates of k are in the reciprocal axes of the conventional cell.", "The remaining notes are on the crystal's structure and ground state.", "The gap in r²SCAN+rVV10 is typically 20 to 30% too narrow, by our tests."], "caution": "Some of these results are doubtful; see the notes after them.", "values": {"electron_mass_mₑ": 7.9, "electron_masses_by_direction_mₑ": {"at 4° from c": 6.0, "along b": 7.9, "at 4° from the normal to the bc plane": 12}, "electron_density_of_states_mass_mₑ": 7.2, "effective_density_of_conduction_states_at_300_K_per_cm3": 4.8e+20, "conduction_bottom_at": "zone-boundary point k = (0.5, 0, 0)", "distance_to_the_next_conduction_band_eV": 0.03, "hole_mass_mₑ": 3.8, "hole_masses_by_direction_mₑ": {"along [101]": 1.8, "along b": 5.0, "at 11° from [10−1]": "over 50"}, "hole_density_of_states_mass_mₑ": 6.3, "effective_density_of_valence_states_at_300_K_per_cm3": 4e+20, "valence_top_at": "zone-boundary point k = (0, 0, 0.5)", "distance_to_the_next_valence_band_eV": 0.03}, "structure": {"cell": {"a": 6.537, "b": 7.041, "c": 7.748, "beta": 98.17}, "sites": [["Sr", "2a", 0.1062, -0.0011, 0.105], ["H", "2a", 0.0925, 0.1452, 0.4608], ["H", "2a", 0.2144, 0.7451, 0.5362], ["H", "2a", 0.3578, 0.1602, 0.8221], ["H", "2a", 0.3786, 0.2106, 0.4096], ["H", "2a", 0.438, 0.5292, 0.4045], ["H", "2a", 0.5049, 0.0348, 0.9515], ["C", "2a", 0.1465, 0.4929, 0.2514], ["C", "2a", 0.2066, 0.5937, 0.5674], ["C", "2a", 0.2865, 0.4753, 0.4263], ["C", "2a", 0.3512, 0.5556, 0.7373], ["O", "2a", 0.0011, 0.5399, 0.5819], ["O", "2a", 0.0781, 0.344, 0.1744], ["O", "2a", 0.1106, 0.6571, 0.1895], ["O", "2a", 0.2788, 0.4987, 0.8693], ["O", "2a", 0.3043, 0.2867, 0.49], ["O", "2a", 0.3698, 0.0371, 0.8778], ["O", "2a", 0.4583, 0.0803, 0.2676]], "relaxed_in": "r²SCAN+rVV10", "starting_structure": "a measured one from the Crystallography Open Database"}, "ground_state": {"method": "r²SCAN+rVV10", "program": "dft", "energy_above_hull_meV_per_atom": 120, "magnetic_order": "none"}, "notes_on_the_results": {"notes": ["Holes, whose edge lies at the zone-boundary point k = (0, 0, 0.5): 1.75 mₑ along [101], 5.02 along b and 58 at 11° from [10−1], with a harmonic mean of 3.81. Their density-of-states mass, with all bands and valleys, is 6.33 mₑ. At the edge's own wavevector, the next band lies 0.11 eV lower. Among the states within 0.1 eV of the edge, that vertical distance falls to about 0.03 eV.", "The remaining notes are on the crystal's structure and ground state.", "Learned potentials relaxed some other structures of this formula and put them higher, and DFT didn't calculate them, so one may still be lower."], "on_the_method": {"known_error": "We have no test on bands as narrow as its electrons' and holes', whose masses depend strongly on the functional, and whose real carriers often hop as small polarons."}}, "run_times": {"this_property": ["r²SCAN+rVV10 single point with band energies, 6 runs (36 atoms, 36 k-points): from 12 s (bands at 1 k-point) to 50 s (bands at 320 k-points) on 16 vCPUs (AMD EPYC), summing to 3.4 min.", "BoltzTraP2, band interpolation and Boltzmann transport (36 atoms, 8 bands, 431 irreducible k-points): 7 s on 4 vCPUs (AMD EPYC).", "Together these used 54 vCPU-minutes."]}}